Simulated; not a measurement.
{"formula": "YRh2Si4", "space_group": "Pnma", "property": "optical response and colour of a metal", "method": {"name": "r²SCAN", "program": "dft", "known_error": "In our tests on 21 metals, its reflectance near 633 nm missed the measured one by 4 percentage points in the median, but by 19 to 28 in copper, TiN and AuAl₂, and in an earlier test by 38 in VN."}, "notes": ["The spectrum is that of independent particles, without local fields or spin–orbit coupling. The free electrons' damping isn't calculated, but taken as 0.1 eV. The transitions between bands are smeared by 0.1 eV, and their lifetimes, which would smooth peaks and dips, are left out.", "A reflectance is a flat surface's at normal incidence, and the colour is that of its mirror reflection in daylight. They and ε are means over polarisations. The film is free-standing and has that mean ε, and the sunlight is AM1.5G. The sphere is far smaller than the wavelength, and a value for a range is a mean over photon energy.", "The lowest plasmon is taken as the first energy at which ε₁ rises through zero with an ε₂ under 2, or under 5 if that zero is sharp. The strongest peak of energy loss can lie far higher. Over 8 eV ε₁ often grazes zero, so the plasmon can be many eV wide, and another zero could have counted. Its energy hasn't been tested against measurement."], "structure": {"cell": {"a": 16.489, "b": 4.113, "c": 6.402}, "sites": [["Y", "4c", 0.1412, 0.25, 0.0029], ["Rh", "4c", 0.2119, 0.25, 0.4822], ["Rh", "4c", 0.4673, 0.25, 0.2474], ["Si", "4c", 0.0646, 0.25, 0.5387], ["Si", "4c", 0.3052, 0.25, 0.7803], ["Si", "4c", 0.3189, 0.25, 0.1842], ["Si", "4c", 0.4681, 0.25, 0.635]], "relaxed_in": "r²SCAN", "starting_structure": "a calculated one from the Alexandria database"}, "values": {"unscreened_plasma_energy_of_free_electrons_eV": 3.36, "least_unscreened_plasma_energy_over_polarisations_eV": 1.79, "polarisation_of_plasmon_and_onset": "along b", "lowest_plasmon_eV": 19.29, "interband_onset_eV": null, "reflectance_percent": {"450 nm": 47, "550 nm": 47, "633 nm": 46, "650 nm": 45}, "permittivity_at_633_nm": {"ε1": 12, "ε2": 17}, "interband_ε2": {"0.5 eV": 34, "0.75 eV": 26, "1 eV": 19, "1.25 eV": 16, "1.5 eV": 16, "2 eV": 17, "3 eV": 18, "5 eV": 10}, "colour_CIELAB": {"L*": 74, "a*": -1, "b*": 0, "C*": 1}, "sunlight_absorbed_by_an_opaque_piece_percent": 50, "daylight_through_a_10_nm_film_percent": 23, "width_of_hyperbolic_range_eV": 0.0, "absorption_of_a_small_sphere_in_water_um2_per_um3": {"400 to 700 nm": 10, "700 to 1350 nm": 6.0}, "mean_interband_ε2_from_800_to_2500_nm": 21}, "ground_state": {"method": "r²SCAN", "program": "dft", "energy_above_hull_meV_per_atom": 82, "magnetic_order": "none"}, "notes_on_the_results": {"notes": ["The free electrons' plasma energy is 3.36 eV (1.8 along a, 5.1 along b and 2.2 along c). The plasmon is given for light polarised along b, where the crystal conducts best. That polarisation's ε₁ first rises through zero at 1.24 eV, but with an ε₂ of 10 that is too damped to count as a plasmon. The lowest zero that is sharp, or has little loss, is the plasmon at 19.29 eV.", "Up to 8 eV, the mean ε₂ of the transitions between bands has a local peak of 12 at 6.6 eV. For light polarised along b, the ε₂ of the transitions between bands is already over 1 at 0.3 eV, the lowest energy that is looked at, so no onset is given. A clear window, in which it stays under 1 just above the plasmon, is looked for only where the plasmon lies under 5 eV.", "At 633 nm, depending on the polarisation, it reflects 48% along a, 43% along b and 47% along c, a contrast of 5 points.", "The absorption of a small sphere of it in water has no strong, clear peak between 0.5 and 5 eV, but rises to 45 μm² per μm³ by 5 eV. The sphere's plasmon needs ε₁ near −3.5 and a small ε₂.", "From 3.19 eV to 4.57 eV, ε₁ is negative for one polarisation and positive for another, and that is the widest of several such stretches. But to count as hyperbolic it has to be larger in size than ε₂ in both, and no such range is 0.05 eV wide. Within that stretch it comes nearest at 3.52 eV, where ε is −1.9 + 15i along a, 3.8 + 14i along b and 2.1 + 15i along c."]}, "run_times": {"this_property": ["r²SCAN single point with independent-particle optics (28 atoms, 140 k-points, 70-point k-mesh for the optics, 315 bands, k·p interpolation between the k-points): 2.2 min on 16 vCPUs (Intel Xeon)."]}}